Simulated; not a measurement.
{"formula": "LaRh2In5", "space_group": "Immm", "property": "electric field gradients and quadrupole couplings", "method": {"name": "r²SCAN", "program": "dft", "known_error": "In our tests on 74 crystals, 83 quadrupole couplings of various elements lay typically 10% from the measured ones, and within 25% four times in five, though small ones can be far off."}, "notes": ["The gradients are for atoms at rest. Vzz is the tensor's principal value of largest size. A coupling is the size of eQVzz/h, for the isotope's tabulated quadrupole moment Q (Stone, IAEA, INDC(NDS)-0833, 2021). A site's number counts its element's sites in the structure's order.", "Spin–orbit coupling is left out, which can move the gradients at and beside In. In our tests it moved some heavy elements' by next to nothing, and Bi's in Bi₂Se₃ by over half."], "caution": "Some of these results are doubtful; see the notes after them.", "values": {"sites": {"La": {"Vzz_1e21_V_per_m2": 14.4, "asymmetry": 0.21, "isotope": "139La", "quadrupole_coupling_size_MHz": 71.5, "highest_NQR_line_MHz": 15.3}, "Rh": {"Vzz_1e21_V_per_m2": -1.94, "asymmetry": 0.21}, "In1": {"Vzz_1e21_V_per_m2": -22.7, "asymmetry": 0.02, "Vzz_axis": "along c (towards a neighbouring Rh)", "isotope": "115In", "quadrupole_coupling_size_MHz": 424, "highest_NQR_line_MHz": 70.7}, "In2": {"Vzz_1e21_V_per_m2": -8.35, "asymmetry": 0.8, "Vzz_axis": "along b", "isotope": "115In", "quadrupole_coupling_size_MHz": 156, "highest_NQR_line_MHz": 24.6}}}, "structure": {"cell": {"a": 4.294, "b": 7.96, "c": 10.565}, "sites": [["La", "2a", 0, 0, 0], ["Rh", "4j", 0.5, 0, 0.2534], ["In", "2d", 0.5, 0, 0.5], ["In", "8l", 0, 0.1941, 0.3456]], "relaxed_in": "r²SCAN", "starting_structure": "a calculated one from the Alexandria database"}, "ground_state": {"method": "r²SCAN", "program": "dft", "energy_above_hull_meV_per_atom": 51, "magnetic_order": "none"}, "notes_on_the_results": {"notes": ["By Löwdin's projections, In1's p orbital along the axis of Vzz holds 0.79 electrons, and the two across it 0.62 each on average; In2's p orbital along the axis of Vzz holds 0.74 electrons, and the two across it 0.68 each on average. These counts move charge from anions to cations, so they compare only between sites with like neighbours, and to about 0.03 electron. In our tests an imbalance of under 0.2 electron followed the gradient poorly.", "At La and Rh, a coarser mesh of k-points may change the gradient by up to a quarter, or by 0.04 × 10²¹ V/m² where it is small."]}, "run_times": {"this_property": ["r²SCAN single point with electric field gradients, 2 runs (8 atoms): 14 s (1,080 k-points) and 21 s (2,304 k-points) on 16 vCPUs (AMD EPYC).", "r²SCAN single point (8 atoms, 540 k-points): 29 s on 4 vCPUs (AMD EPYC).", "Together these used 11 vCPU-minutes."]}}